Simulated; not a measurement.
{"property": "capture of carriers at a defect's level", "host": "α-Al₂O₃", "formula": "Al2O3", "space_group": "R-3c", "defect": "C on a site of Al next to Ga on a site of Al", "symbol": "C_Al–Ga_Al", "level": "(0/-1)", "method": "Every value is calculated by DFT, and not measured, in our plane-wave PAW DFT code. Each is under its method's name: the screened hybrid HSE06; DD-r²SCAN, which is r²SCAN with a share of 1/ε∞ = 0.322 of unscreened exact exchange; the middle-range hybrid HISS; or plain r²SCAN, whose gap is too narrow. The cell has 190 sites, on r²SCAN's lattice, with one mean-value k-point and smooth cutoffs centred on 510 eV (HSE06 and HISS) and 540 eV (DD-r²SCAN and r²SCAN). Each charge's start came from a search of many sites, shapes and spins in r²SCAN and HSE06, on an earlier build. HSE06 relaxed those starts. To find two states that a downhill path joins, one charge's structure is then given the other charge and relaxed. Each method relaxed both states at those spins, and followed each along the line through the minima, with closed shells kept unpolarised. Lower electronic states were searched for at both minima's structures, and not at the other points. The points take a looser SCF tolerance than the default, which moved a test's energy by under 0.2 meV. Where the carrier leaves its orbital on the defect, the difference of the two curves is extended as a straight line. Levels have Kumagai and Oba's correction (Phys. Rev. B 89, 195205), and count from that method's own band edges. The ions beyond the cell are added, as a second vibration that a point charge displaces, to the relaxation energies, Huang–Rhys factors, light, barriers and cross-sections. Cross-sections follow Alkauskas, Yan and Van de Walle (Phys. Rev. B 90, 075202), on each method's anharmonic curves. All take HSE06's electron–phonon coupling with the bands within 26 meV of the edge, uncorrected for the cell's charge, and a point charge's Sommerfeld factor at HSE06's harmonic mean mass. That analysis is by our own code. There is no spin–orbit coupling, dispersion term, vibrational entropy or narrowing of the gap by vibrations.", "lab_check": {"result": "This kind missed most of the marks that were set before it was compared with measurements. Only its levels passed. The figures are HSE06's, mostly for Si, Ge and GaN, and no gate oxide or silicon nitride was checked.", "levels": "Passed in HSE06 and DD-r²SCAN, and missed in the other two. 55 of 57 were found, and missed by 0.13 eV on average (10% of the gap), and by up to 0.67. DD-r²SCAN's missed by 0.13, HISS's by 0.18 and r²SCAN's by 0.28. Differences within a host missed by 0.14 eV, which is 90% of their mean size, though those over 0.2 eV had the right sign in 93% of pairs. The only three in oxides (Ga₂O₃ and ZnO) were all about 0.4 eV too shallow (34 to 71% of their depth). HSE06's gaps of GaN and AlN are 8% too narrow, and the other hybrids' 5 to 16% too wide. Oxides' gaps may be further off.", "relaxation_energies": "Missed. 20 were too large by 0.17 eV on average (53% of the measured mean), as an offset and not a factor, and the other hybrids' were larger still. In GaN about 0.07 eV of that comes from how the measured ones are defined. Changes within a host were good to 28%, and those over 0.1 eV had the right sign in 96% of pairs. Ten phonon energies were 37% too low, largely as they leave out the ions beyond the cell.", "light": "Missed. All 16 energies were too low, by 0.45 eV on average (17%; DD-r²SCAN's missed by 12% and HISS's by 11%) and by up to 1.3 in ZnO, though changes over 0.2 eV within a host all had the right sign. Ten widths in GaN were within 11% on average, but their order was unreliable.", "cross_sections": "Missed badly. 30 of 44 got a value. The 16 that release under three times their relaxation energy were off by a median factor of 10, and by up to 10⁵. The other 14 were off by a median factor of about 6,000, and by up to 10¹⁰ or more, nearly all too low, as were all 7 at attractive centres.", "barriers": "Missed. The cross-sections' own had a value for only 11, which missed by 0.02 eV on average, or as much as their size. Of the 16 classical barriers on the curves, 8 were under 0.1 eV, and the rest were 0.12 to 2.3 eV. So a high barrier or a small cross-section here doesn't show that the real capture is slow."}, "known_error": "A random sample, of 69 levels of 25 defects, was repeated in HSE06 in a cell about twice as large, at one k-point. In gaps over 2 eV the levels moved by 0.3% of the gap on average, the relaxation energies by 1.5% of their mean and the barriers by 5% of theirs. In narrower gaps those were 1.3%, 7% and 27%, the last mostly in a few cases. Cross-sections typically moved under twofold, but at worst by over 10⁵ (in Ge). By the later, fuller set of those repeats, about one in nine distances between the minima, and one in seven Huang–Rhys factors, moved by 10% or more. Searching 26 crossings in all coordinates changed their barriers by about 20% of their mean, and lowered 5 by over 0.1 eV. In a small cell, VASP's HSE06 repeated 172 sums of the two relaxation energies to 0.3% of their mean in the wider gaps, and to 0.5% in the narrower. In one more it ended in another electronic state, and was 55% higher. A barrier that rests on an extended curve is rough. Searching 61 defects again, with three times the random moves, found a lower state at 7 of their 183 stable charges (4%).", "definitions": "Q is the mass-weighted distance along the straight line from the higher charge's minimum (x = 0) to the lower's (x = 1). A charge's relaxation energy is its energy at the other's structure above its own minimum. Its phonon energy is from the cell's curvature along Q about that minimum, and its Huang–Rhys factor counts the phonons in its relaxation. A barrier on the curves is the least classical energy at which the two states meet, with the carrier at its band's edge. Tunnelling or a crossing off the line can make a real activation energy far lower, and a repulsive centre's field adds to it. Marcus's is (released − λ)²/4λ, for the mean relaxation energy λ, where the two are within twofold. A capture is inverted if it releases more than the final charge's relaxation energy. Light's energies are vertical ones, between the level and that band's edge. They're given where they lie in the gap and both charges keep the carrier on the defect, and don't show that it glows. A width is at half height, for a Gaussian. It takes one vibration along the line for all those in the cell, and so is narrower than they would give wherever soft and stiff ones both take part. A cross-section is for direct capture by many phonons alone, into one final structure, and is the coefficient over √(3kT/m), with the density-of-states mass. It leaves out capture through excited or hydrogen-like states, other vibrations, Auger capture and light, so a real one can be far larger. The carrier is taken to be in its band, though many oxides trap holes by themselves. A host's atom between the sites, with an empty site beside it, has sometimes just swung aside by about 1 Å, with its bonds whole. A small v is a vacancy.", "notes_with_values_in_HSE06_unless_they_name_another_method": ["Some of these results are doubtful; see the notes after them."], "band_gap_eV": {"HSE06": 8.11, "DD-r²SCAN": 10.15, "HISS": 9.45, "r²SCAN": 7.15}, "level_above_valence_band_eV": {"HSE06": 4.64, "DD-r²SCAN": 5.89, "HISS": 5.41, "r²SCAN": 3.86}, "distance_between_the_minima_u½Å": {"HSE06": 3.13, "DD-r²SCAN": 3.24, "HISS": 3.34, "r²SCAN": 3.13}, "longest_move_of_an_atom_Å": {"HSE06": 0.31, "DD-r²SCAN": 0.32, "HISS": 0.34, "r²SCAN": 0.31}, "part_of_each_relaxation_energy_from_ions_beyond_the_cell_eV": 0.39, "states": [{"charge": 0, "net_spin_μB": 1, "structure_in_HSE06": "One C lies between the sites, with 3 O at 1.38 Å. One Ga lies on a 6-fold site of Al, with 6 O at 1.92 to 2.04 Å. A 6-fold site of Al is empty, 1.14 Å from the C and 3.80 Å from the Ga. Those two atoms are 2.66 Å apart.", "relaxation_energy_eV": {"HSE06": 2.39, "DD-r²SCAN": 2.64, "HISS": 2.64, "r²SCAN": 2.32}, "phonon_energy_meV": {"HSE06": 39, "DD-r²SCAN": 40, "HISS": 38, "r²SCAN": 39}, "Huang_Rhys_factor": {"HSE06": 55.0, "DD-r²SCAN": 60.0, "HISS": 62.0, "r²SCAN": 53.0}}, {"charge": -1, "net_spin_μB": 0, "structure_in_HSE06": "One C lies between the sites, with 3 O at 1.46 Å and 1 Ga at 2.07 Å. One Ga lies 0.36 Å from a 6-fold site of Al, with 6 O at 1.93 to 2.25 Å and 1 C at 2.07 Å. A 6-fold site of Al is empty, 1.42 Å from the C and 3.49 Å from the Ga. Those two atoms are 2.07 Å apart.", "relaxation_energy_eV": {"HSE06": 2.67, "DD-r²SCAN": 2.86, "HISS": 2.86, "r²SCAN": 2.65}, "phonon_energy_meV": {"HSE06": 55, "DD-r²SCAN": 56, "HISS": 55, "r²SCAN": 55}, "Huang_Rhys_factor": {"HSE06": 45.0, "DD-r²SCAN": 48.0, "HISS": 48.0, "r²SCAN": 45.0}}], "electron_capture": {"reaction": "C_Al–Ga_Al(0) + e⁻ → C_Al–Ga_Al(-1)", "centre": "neutral", "energy_released_eV": {"HSE06": 3.47, "DD-r²SCAN": 4.26, "HISS": 4.04, "r²SCAN": 3.29}, "barrier_on_the_curves_eV": {"HSE06": 0.08, "r²SCAN": 0.05}, "Marcus's_barrier_eV": {"HSE06": 0.09, "DD-r²SCAN": 0.21, "HISS": 0.15, "r²SCAN": 0.06}, "emitted_light_eV": {"HSE06": 0.8, "DD-r²SCAN": 1.41, "HISS": 1.18, "r²SCAN": 0.64}, "its_width_at_0_K_eV": {"DD-r²SCAN": 0.81, "HISS": 0.79}, "absorbed_light_that_frees_the_carrier_eV": {"HSE06": 5.86, "DD-r²SCAN": 6.9, "HISS": 6.68, "r²SCAN": 5.61}, "doubts_on_the_cross_section": "With the coupling at C_Al–Ga_Al(0) instead, HSE06 gives 3.3e-16 cm².", "direct_multiphonon_cross_section_at_300_K_cm²": {"HSE06": 3.9e-15, "DD-r²SCAN": 8.5e-17, "HISS": 4.5e-16, "r²SCAN": 8e-15}, "its_range_among_the_hybrids_in_decades": 1.7, "in_HSE06": {"coupling_eV_per_u½Å": 0.056, "coupling_taken_at": "C_Al–Ga_Al(-1)", "Sommerfeld_factor_at_300_K": 1.0, "coefficient_at_300_K_cm³_per_s": 7.4e-08, "cross_section_cm²": {"150 K": 3.6e-15, "450 K": 4.6e-15}, "its_activation_energy_near_300_K_eV": 0.01}}, "hole_capture": {"reaction": "C_Al–Ga_Al(-1) + h⁺ → C_Al–Ga_Al(0)", "centre": "attractive", "energy_released_eV": {"HSE06": 4.64, "DD-r²SCAN": 5.89, "HISS": 5.41, "r²SCAN": 3.86}, "Marcus's_barrier_eV": {"HSE06": 0.44, "DD-r²SCAN": 0.9, "HISS": 0.64, "r²SCAN": 0.19}, "emitted_light_eV": {"HSE06": 2.25, "DD-r²SCAN": 3.25, "HISS": 2.76, "r²SCAN": 1.54}, "its_width_at_0_K_eV": {"HSE06": 0.79, "DD-r²SCAN": 0.83, "HISS": 0.83, "r²SCAN": 0.75}, "absorbed_light_that_frees_the_carrier_eV": {"HSE06": 7.31, "DD-r²SCAN": 8.74, "HISS": 8.27, "r²SCAN": 6.51}, "doubts_on_the_cross_section": "An attractive centre often captures much faster through its hydrogen-like states.", "direct_multiphonon_cross_section_at_300_K_cm²": {"HSE06": 2.7e-21, "DD-r²SCAN": "under 1e-24", "HISS": 1.6e-23, "r²SCAN": 2.7e-18}, "in_HSE06": {"coupling_eV_per_u½Å": 0.0067, "coupling_taken_at": "C_Al–Ga_Al(0)", "Sommerfeld_factor_at_300_K": 15.0, "coefficient_at_300_K_cm³_per_s": 2.2e-14, "cross_section_cm²": {"150 K": 2e-21, "450 K": 7.6e-21}, "its_activation_energy_near_300_K_eV": 0.04}}, "agreement_between_methods": {"the_level_lies": {"in the gap's upper half": "HSE06, DD-r²SCAN, HISS and r²SCAN"}, "the_lower_barrier_on_the_curves_is": {"the electron's": "HSE06, DD-r²SCAN, HISS and r²SCAN"}, "the_electron's_capture_is": {"inverted": "HSE06, DD-r²SCAN, HISS and r²SCAN"}, "the_hole's_capture_is": {"inverted": "HSE06, DD-r²SCAN, HISS and r²SCAN"}, "range_of_λ_among_the_hybrids_as_percent_of_its_mean": 8}, "atoms_in_HSE06": {"orbital_that_takes_the_carrier": "By Löwdin's projections at x = 0.5 and one k-point, which can make like atoms differ, it has 51% on C1 (mostly p), 8% on Ga1 (mostly p), 7% on O2 (mostly p), 7% on O1 (mostly p) and 7% on O3 (mostly p), and 1% on the half of the atoms that is furthest from the defect.", "bonds_and_near_distances_that_change_most_Å_from_0_to_-1": ["C1–Ga1 2.664 → 2.069", "O8–Ga1 2.042 → 2.253", "O7–Ga1 2.042 → 2.253", "O9–Ga1 2.042 → 2.253", "O3–C1 1.384 → 1.465", "O2–C1 1.383 → 1.464"], "columns": "atom | place at x = 0, in Å from the defect's middle | move to x = 1, in Å | moments at x = 0 and 1, in μB | Bader charges likewise", "nearest_atoms": ["C1 | 0.00 0.00 -0.51 | 0.00 0.00 0.28 | 0.51 0.00 | 1.63 1.01", "O1 | 0.64 1.21 -0.73 | 0.00 0.04 0.06 | 0.10 0.00 | -1.42 -1.43", "O2 | 0.72 -1.16 -0.73 | 0.03 -0.02 0.06 | 0.10 0.00 | -1.42 -1.43", "O3 | -1.36 -0.05 -0.73 | -0.03 -0.02 0.06 | 0.10 0.00 | -1.42 -1.43", "O4 | -0.79 -1.57 1.40 | -0.06 -0.11 0.05 | 0.02 0.00 | -1.62 -1.63", "O5 | 1.76 0.10 1.40 | 0.13 0.00 0.05 | 0.02 0.00 | -1.62 -1.63", "O6 | -0.96 1.47 1.40 | -0.07 0.11 0.05 | 0.02 0.00 | -1.62 -1.63", "O8 | 0.73 -1.29 3.56 | 0.01 0.00 -0.02 | 0.00 0.00 | -1.65 -1.67", "O9 | 0.76 1.28 3.56 | -0.01 0.01 -0.02 | 0.00 0.00 | -1.65 -1.67", "O10 | -0.77 1.34 -3.10 | -0.01 -0.01 0.00 | 0.00 0.00 | -1.70 -1.71", "O11 | -0.77 -1.34 -3.10 | 0.01 0.00 0.00 | 0.00 0.00 | -1.70 -1.71", "O12 | 1.55 0.00 -3.10 | 0.00 0.01 0.00 | 0.00 0.00 | -1.70 -1.71"]}, "curves_in_HSE06": {"columns": "x | Q in u½Å | the cell's energy in eV above its own minimum, of C_Al–Ga_Al(0) | of C_Al–Ga_Al(-1). Brackets mark a point that the curve leaves out, as one charge's electrons are changing their state there or before it, and a dash one that wasn't obtained.", "points": ["-1.32 | -4.12 | 2.619 | –", "-0.95 | -2.96 | 1.388 | (5.670)", "-0.60 | -1.87 | 0.580 | 4.463", "-0.27 | -0.86 | 0.128 | 3.274", "0.00 | 0.00 | 0.000 | 2.270", "0.25 | 0.78 | 0.114 | 1.420", "0.50 | 1.56 | 0.470 | 0.702", "0.75 | 2.34 | 1.089 | 0.196", "1.00 | 3.13 | 1.996 | 0.000", "1.22 | 3.81 | 3.053 | 0.186", "1.38 | 4.33 | 4.052 | 0.633", "1.55 | 4.85 | (5.266) | 1.441", "1.71 | 5.34 | (6.701) | 2.651"]}, "host_crystal": {"primitive_cell_Å": ["-4.7596 0.0000 0.0000", "2.3798 -4.1219 0.0000", "-2.3798 1.3740 4.3321"], "supercell_matrix": [[-2, -3, -1], [0, 2, -1], [3, 0, -1]], "nearest_image_Å": 12.7, "means_over_directions_in_r²SCAN": {"optical_permittivity": 3.1, "static_permittivity": 10.1, "mean_longitudinal_optical_phonon_meV": 108}, "masses_of_one_band_and_valley_in_HSE06": {"electron": {"density_of_states": 0.38, "harmonic_mean": 0.38}, "hole": {"density_of_states": 2.1, "harmonic_mean": 0.9}}}, "notes_on_the_results": {"notes_with_values_in_HSE06_unless_they_name_another_method": ["This C_Al–Ga_Al(0) lies 0.12 eV above the lowest that was found at that charge, and so is metastable. The level between the two charges' lowest states is at 4.76 eV from the valence band's edge.", "In C_Al–Ga_Al(0), C has left its site.", "C_Al–Ga_Al(0) is never the lowest charge (a negative U), by at least 0.01 eV: +1 and -1 are equal at 4.77 eV from the valence band's edge.", "In C_Al–Ga_Al(-1), C has left its site."]}, "run_times": ["HSE06 relaxation and search for lower electronic states in our DFT code, 4 runs (190 atoms): 20 to 24 s each on one H100.", "HSE06 in our DFT code: both charges' relaxations, the points of both curves, and the searches for lower electronic states (190 atoms): 208 s on one H100.", "HSE06 relaxation of the perfect supercell, and band edges in the primitive cell, in our DFT code (190 atoms): 22 s on one H200.", "HSE06 electron–phonon couplings with the band edges in our DFT code (190 atoms): 103 s on one H100.", "DD-r²SCAN in our DFT code: both charges' relaxations, the points of both curves, and the searches for lower electronic states (190 atoms): 192 s on one H100.", "DD-r²SCAN relaxation of the perfect supercell, and band edges in the primitive cell, in our DFT code (190 atoms): 14 s on one H200.", "HISS in our DFT code: both charges' relaxations, the points of both curves, and the searches for lower electronic states (190 atoms): 234 s on one H100.", "HISS relaxation of the perfect supercell, and band edges in the primitive cell, in our DFT code (190 atoms): 28 s on one H200.", "r²SCAN in our DFT code: both charges' relaxations, the points of both curves, and the searches for lower electronic states (190 atoms): 626 s on 32 vCPUs (Intel Xeon 6975P-C).", "r²SCAN relaxation of the perfect supercell, and band edges in the primitive cell, in our DFT code (190 atoms): 12 s on 32 vCPUs (AMD EPYC)."]}